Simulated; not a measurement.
{"property": "core-level binding energies and their shifts (XPS)", "surface": "α-cristobalite SiO₂(101) with 4.9 single silanols per nm²", "species": "What this step leaves on the surface.", "step": "Next cycle's ligand exchange, on α-cristobalite SiO₂(101) with 4.9 single silanols per nm²: first HfCl₄ binds at O–H and loses Cl as HCl; then H₂O replaces the grafted group's Cl with OH, releasing HCl (three times); and in this step Sn(NMe₂)₄ binds at the grafted group's O–H and loses NMe₂ as HNMe₂", "equation": "Hf–O–H* + Sn(NMe₂)₄ → Hf–O–Sn(NMe₂)₃* + HNMe₂", "notation": "A star marks what is bound to the surface. The atoms before a grafted atom count the surface's hydrogens that its ligands have taken, and it may be bonded to more. NMe₂ is dimethylamido.", "molecules": ["HfCl₄, hafnium tetrachloride", "H₂O, water", "Sn(NMe₂)₄, tetrakis(dimethylamido)tin (TDMASn)", "HNMe₂, dimethylamine"], "series": ["Core levels after a step on α-cristobalite SiO₂(101) with 4.9 single silanols per nm²: first HfCl₄ binds at O–H and loses Cl as HCl; then H₂O replaces the grafted group's Cl with OH, releasing HCl (three times); and in this step M(NMe₂)₄ binds at the grafted group's O–H and loses NMe₂ as HNMe₂, changing the central atom M", "Core levels after a step on α-cristobalite SiO₂(101) with 4.9 single silanols per nm², at a grafted M–OH: Sn(NMe₂)₄ binds at O–H and loses NMe₂ as HNMe₂, changing the hydroxide or amide that is grafted beneath"], "slab": "The slab was cut from the bulk crystal, with two sheets of tetrahedra. Its lowest layers are held at the bulk's places, and their cut bonds are capped with H. Its top was annealed with the learned potential PET-MAD-S 1.6, and r²SCAN+rVV10 then chose among several forms. Here its cell has 67 O, 32 Si, 35 H, Hf, Sn, 6 C and 3 N in all, on 1.63 nm², which makes 0.61 of the added species per nm².", "definition": "A binding energy is the energy that takes one electron out of that atom's core shell, with the other electrons relaxed and the nuclei held, as in the main line of an X-ray photoelectron spectrum (XPS). It counts from the clean face's vacuum level, with the substrate's own lines held where they are on the clean face, as spectra are aligned in practice. A measured spectrum counts from the sample's Fermi level, and so lies several eV lower, so it's the distances between the lines here, the substrate's included, that compare with one. A shift is this line less the other, so that a positive one is a higher binding energy. Its initial-state part is the change in the depth of the shell's Kohn–Sham level without a hole, and its final-state part is the rest, which is negative where the hole is better screened. Satellites, multiplets and vibrations are left out.", "method": "Plane-wave PAW DFT in VASP 6.6.1, in r²SCAN, HSE06 and PBEsol, all on that one structure, with a cutoff of 450 eV, real-space projectors, Gaussian smearing of 0.05 eV, the Γ point, and the Coulomb kernel cut off across the vacuum. The PAW files are O, Si_GW, H, Hf_sv_GW, Sn_d, C and N_GW. Each energy is the difference of two self-consistent total energies, with and without the hole (ΔSCF). The hole is spherical and has no spin, and the rest of the core is frozen. The runs have no spin. The electron leaves the slab. Our own classical correction turns the thin slab, with a hole in every cell, into a thick solid with one hole. It treats the hole as a charge in a layered dielectric (after Komsa and Pasquarello, Phys. Rev. Lett. 110, 095505, 2013), whose permittivity is the slab's own answer to a field in r²SCAN. With a hole the bands' fillings are held, with few or no empty bands, so VASP's warnings of too few bands and of their order are expected. The energy is minimised until a step gains under 3 meV, or for at most 16 steps (twice, if those still gain over 30), in PBEsol from the ground state's orbitals, and then in each other functional from the last one's. That aims at the state which grows out of the ground state, though where the hole pulls an empty level down, electrons can drift into it. Charges are Bader's, from critic2, and count the hole's own. They're only a rough guide to a shift, since a hole makes its atom's basin swell, and the border between two atoms of one element moves easily. So a species' gain of Bader electrons overstates what the hole draws from the slab, most of all where its atom is bonded to the surface. A bond here is a distance within about 0.4 Å of the sum of two covalent radii.", "scale": "The calculation gives only differences, so each functional is made to match one measured line of each element, which no shift depends on: Hf 4f7/2 at 14.2 eV from the Fermi level in hafnium (as given by the X-Ray Data Booklet), with HSE06 made to match r²SCAN on HfCl4 gas instead; Sn 3d5/2 at 484.9 eV from the Fermi level in white tin (as given by the X-Ray Data Booklet), with HSE06 made to match r²SCAN on SnMe4 gas instead; O 1s at 539.9 eV in H2O gas (as given by Ozaki et al., 2016); N 1s at 405.52 eV in NH3 gas (as given by Jana and Herbert, 2023); C 1s at 290.84 eV in CH4 gas (as given by Wang and Chong, 2025); Si 2p3/2 at 107.1 eV in SiH4 gas (our estimate from the 107.3 eV that Ozaki et al., 2016 give for Si 2p, which we take for the doublet's centre). ", "known_errors": "Our lab check was on OH, water and small molecules on oxides, half of them on TiO₂. r²SCAN missed 14 measured shifts between two lines of one element in one sample by 0.30 eV on average, or 11% of their mean size (HSE06 by 0.31 eV and PBEsol by 0.29 eV), and by 1.1 at most, and had the right sign in 14 of the 14 of 0.2 eV or more. It missed 4 distances between lines of unlike elements by 0.34 eV on average, or 0.16% (HSE06 by 0.26 eV and PBEsol by 0.53 eV), and by 0.5 at most. That met our own marks. It had no case like this one, with such a species on this sort of substrate, so these values' errors may be larger. A transition metal's own line in a compound is less sure: r²SCAN missed 6 measured shifts of Ti, Cr, Fe and Co between gases by 0.45 eV on average, or 18% (HSE06 by 0.30 eV). The scale of Hf and Sn is set in a metallic crystal, and carries over to other materials less well. On such scales r²SCAN's binding energies of gases were off from measurements by -0.1 to +0.1 eV for Sn, -1.2 to -0.3 eV for Ti, -1.1 to -0.3 eV for Cr, +0.3 to +0.4 eV for Fe and +0.2 to +0.9 eV for Co (at most 0.3%), and no other element was tested. A distance between such a line and another element's has that error too, and shifts between like compounds should be surer. On the molecules by which we chose the PAW files, r²SCAN's shifts differed on average from those of all-electron PySCF, whose whole core relaxes, by 0.04 eV for Hf (2%; 3 molecules; 0.25 eV in the final-state part alone), 0.03 eV for Sn (1%; 5 molecules; 0.17 eV in the final-state part alone), 0.03 eV for O (2%; 8 molecules; 0.05 eV in the final-state part alone), 0.04 eV for N (1%; 8 molecules; 0.02 eV in the final-state part alone), 0.05 eV for C (1%; 10 molecules; 0.03 eV in the final-state part alone) and 0.18 eV for Si (7%; 6 molecules; 0.11 eV in the final-state part alone). In tests on a few insulators and semiconductors, a line moved by 0.03 eV on average and 0.16 at most with the holes twice as far apart, at the same coverage (21 holes, in PBEsol); by 0.03 eV on average and 0.10 at most with a thicker slab (9 holes, in PBEsol); by 0.01 eV on average and 0.08 at most with a finer k-mesh (15 holes, in PBEsol); by 0.03 eV on average and 0.13 at most with a cutoff of 600 eV and exact projectors (9 holes, in r²SCAN). Between our thin slabs of one compound, the distance of the substrate's own lines from each other varies by up to about 0.4 eV (0.7 in SrTiO₃). No shift of a surface species from a free molecule was checked against measurements, and such a one also has the error of the face's vacuum level. The lines are for this coverage, and include the field of the species in the other cells. In three PBEsol tests outside metals, a quarter of the coverage moved a line by 0.14 to 0.37 eV, or 14 to 27% of the species' change to the vacuum level. A line also depends on its structure: bonds 0.02 Å shorter moved one molecule's Hf 4f by 0.22 eV.", "substrate": {"about": "Its own lines are of a hole on one atom near the clean slab's middle, which is only 4 Å under its outermost atoms, moved by their initial-state shifts to the mean of that element's atoms there.", "binding_energy_eV": {"Si 2p3/2": {"r²SCAN": 108.64, "HSE06": 108.69, "PBEsol": 108.4}, "O 1s": {"r²SCAN": 537.97, "HSE06": 537.95, "PBEsol": 537.94}}, "electronic_permittivity_in_the_slab's_middle_in_r²SCAN": 2.2, "change_of_the_vacuum_level_from_the_clean_face's_in_r²SCAN_eV": -0.43}, "lines": [{"line": "Hf 4f7/2", "atom": "Hf1", "which_is": "Hf in C6H21HfN3O3Sn, bonded to 3 O, and to 2 O of the surface", "atoms_like_it_with_itself": 1, "bond_lengths_ang": {"O": [2.0, 2.08, 2.1], "surface O": [1.95, 1.97]}, "height_over_the_clean_face's_outermost_heavy_atom_ang": 1.0, "doubt": "Its energy was slow to settle, probably as electrons drifted into a level that the hole pulls down. So every functional's value may include some or all of that transfer, and a measured line may be split, or lie higher. ", "binding_energy_eV": {"r²SCAN": 22.52, "HSE06": 22.6, "PBEsol": 22.14}, "shifts": [{"from": "free HfCl4's Hf bonded to 4 Cl", "eV": {"r²SCAN": -1.75, "HSE06": -1.67, "PBEsol": -1.75}, "initial-state_part_in_r²SCAN_eV": -1.29, "final-state_part_in_r²SCAN_eV": -0.46}], "in_r²SCAN": {"bader_charge_without_and_with_the_hole_e": [2.65, 2.8], "species'_gain_of_bader_electrons_with_the_hole": 0.39, "correction_for_the_hole's_images_already_included_eV": 2.27}}, {"line": "Sn 3d5/2", "atom": "Sn2", "which_is": "Sn in C6H21HfN3O3Sn, bonded to 3 N and 2 O", "atoms_like_it_with_itself": 1, "bond_lengths_ang": {"N": [2.03, 2.03, 2.05], "O": [2.14, 2.19]}, "height_over_the_clean_face's_outermost_heavy_atom_ang": 3.4, "binding_energy_eV": {"r²SCAN": 491.8, "HSE06": 491.94, "PBEsol": 491.57}, "shifts": [{"from": "free Sn(NMe2)4's Sn bonded to 4 N", "eV": {"r²SCAN": 0.32, "HSE06": 0.36, "PBEsol": 0.24}, "initial-state_part_in_r²SCAN_eV": 0.73, "final-state_part_in_r²SCAN_eV": -0.41}], "in_r²SCAN": {"bader_charge_without_and_with_the_hole_e": [2.25, 2.48], "species'_gain_of_bader_electrons_with_the_hole": 0.1, "correction_for_the_hole's_images_already_included_eV": 2.42}}, {"line": "O 1s", "atom": "O3", "which_is": "O in C6H21HfN3O3Sn, bonded to H, Hf and Sn", "atoms_like_it_with_itself": 1, "bond_lengths_ang": {"H": [0.98], "Hf": [2.08], "Sn": [2.14]}, "hydrogen_bonds": ["donated to O, 1.74 Å from the H"], "height_over_the_clean_face's_outermost_heavy_atom_ang": 1.4, "binding_energy_eV": {"r²SCAN": 537.2, "HSE06": 537.21, "PBEsol": 537.17}, "shifts": [{"from": "the substrate's own line", "eV": {"r²SCAN": -0.78, "HSE06": -0.74, "PBEsol": -0.78}, "initial-state_part_in_r²SCAN_eV": -0.23, "final-state_part_in_r²SCAN_eV": -0.55}, {"from": "free H2O's O bonded to 2 H", "eV": {"r²SCAN": -2.7, "HSE06": -2.69, "PBEsol": -2.73}, "initial-state_part_in_r²SCAN_eV": 0.36, "final-state_part_in_r²SCAN_eV": -3.06}], "in_r²SCAN": {"bader_charge_without_and_with_the_hole_e": [-1.32, -0.81], "species'_gain_of_bader_electrons_with_the_hole": 0.15, "correction_for_the_hole's_images_already_included_eV": 2.3}}, {"line": "O 1s", "atom": "O4", "which_is": "O in C6H21HfN3O3Sn, bonded to H, Hf and Sn", "atoms_like_it_with_itself": 1, "bond_lengths_ang": {"H": [0.96], "Hf": [2.1], "Sn": [2.19]}, "height_over_the_clean_face's_outermost_heavy_atom_ang": 3.0, "binding_energy_eV": {"r²SCAN": 538.01, "HSE06": 538.03, "PBEsol": 537.94}, "shifts": [{"from": "the substrate's own line", "eV": {"r²SCAN": 0.04, "HSE06": 0.07, "PBEsol": 0.0}, "initial-state_part_in_r²SCAN_eV": 0.34, "final-state_part_in_r²SCAN_eV": -0.3}, {"from": "free H2O's O bonded to 2 H", "eV": {"r²SCAN": -1.88, "HSE06": -1.87, "PBEsol": -1.96}, "initial-state_part_in_r²SCAN_eV": 0.92, "final-state_part_in_r²SCAN_eV": -2.8}], "in_r²SCAN": {"bader_charge_without_and_with_the_hole_e": [-1.29, -0.78], "species'_gain_of_bader_electrons_with_the_hole": 0.17, "correction_for_the_hole's_images_already_included_eV": 2.38}}, {"line": "N 1s", "atom": "N5", "which_is": "N in C6H21HfN3O3Sn, bonded to 2 C and Sn", "atoms_like_it_with_itself": 3, "bond_lengths_ang": {"C": [1.45, 1.45], "Sn": [2.03]}, "height_over_the_clean_face's_outermost_heavy_atom_ang": 3.0, "binding_energy_eV": {"r²SCAN": 403.14, "HSE06": 403.22, "PBEsol": 403.27}, "shifts": [{"from": "free Sn(NMe2)4's N bonded to 2 C and Sn", "eV": {"r²SCAN": -0.24, "HSE06": -0.22, "PBEsol": -0.28}, "initial-state_part_in_r²SCAN_eV": 0.3, "final-state_part_in_r²SCAN_eV": -0.54}], "in_r²SCAN": {"bader_charge_without_and_with_the_hole_e": [-1.3, -1.19], "species'_gain_of_bader_electrons_with_the_hole": 0.08, "range_of_the_like_atoms'_initial-state_shifts_from_this_one_eV": [-0.09, 0.09], "correction_for_the_hole's_images_already_included_eV": 2.39}}, {"line": "C 1s", "atom": "C6", "which_is": "C in C6H21HfN3O3Sn, bonded to 3 H and N", "atoms_like_it_with_itself": 6, "bond_lengths_ang": {"H": [1.09, 1.1, 1.1], "N": [1.45]}, "height_over_the_clean_face's_outermost_heavy_atom_ang": 2.6, "binding_energy_eV": {"r²SCAN": 290.7, "HSE06": 290.74, "PBEsol": 290.65}, "shifts": [{"from": "free Sn(NMe2)4's C bonded to 3 H and N", "eV": {"r²SCAN": -0.27, "HSE06": -0.24, "PBEsol": -0.29}, "initial-state_part_in_r²SCAN_eV": 0.32, "final-state_part_in_r²SCAN_eV": -0.59}], "in_r²SCAN": {"bader_charge_without_and_with_the_hole_e": [0.32, -0.73], "species'_gain_of_bader_electrons_with_the_hole": 0.06, "range_of_the_like_atoms'_initial-state_shifts_from_this_one_eV": [-0.21, 0.11], "correction_for_the_hole's_images_already_included_eV": 2.38}}, {"line": "O 1s", "atom": "O7", "which_is": "O in C6H21HfN3O3Sn, bonded to H and Hf", "atoms_like_it_with_itself": 1, "bond_lengths_ang": {"H": [0.96], "Hf": [2.0]}, "hydrogen_bonds": ["accepted from O, 1.71 Å from the H"], "height_over_the_clean_face's_outermost_heavy_atom_ang": 1.5, "binding_energy_eV": {"r²SCAN": 537.61, "HSE06": 537.61, "PBEsol": 537.62}, "shifts": [{"from": "the substrate's own line", "eV": {"r²SCAN": -0.36, "HSE06": -0.34, "PBEsol": -0.32}, "initial-state_part_in_r²SCAN_eV": -0.28, "final-state_part_in_r²SCAN_eV": -0.08}, {"from": "free H2O's O bonded to 2 H", "eV": {"r²SCAN": -2.28, "HSE06": -2.29, "PBEsol": -2.28}, "initial-state_part_in_r²SCAN_eV": 0.31, "final-state_part_in_r²SCAN_eV": -2.59}], "in_r²SCAN": {"bader_charge_without_and_with_the_hole_e": [-1.29, null], "species'_gain_of_bader_electrons_with_the_hole": 0.18, "correction_for_the_hole's_images_already_included_eV": 2.27}}, {"line": "O 1s", "atom": "O8", "which_is": "surface O bonded to Si, and to Hf of the species", "atoms_like_it_with_itself": 2, "bond_lengths_ang": {"Si": [1.61], "species Hf": [1.97]}, "height_over_the_clean_face's_outermost_heavy_atom_ang": 0.1, "binding_energy_eV": {"r²SCAN": 536.83, "HSE06": 536.85, "PBEsol": 536.86}, "shifts": [{"from": "the substrate's own line", "eV": {"r²SCAN": -1.14, "HSE06": -1.1, "PBEsol": -1.08}, "initial-state_part_in_r²SCAN_eV": -0.57, "final-state_part_in_r²SCAN_eV": -0.57}], "in_r²SCAN": {"bader_charge_without_and_with_the_hole_e": [-1.46, -0.82], "range_of_the_like_atoms'_initial-state_shifts_from_this_one_eV": [0.0, 0.26], "correction_for_the_hole's_images_already_included_eV": 2.19}}], "agreement_of_the_functionals": {"shifts_whose_sign_they_agree_on": 10, "shifts_whose_sign_they_disagree_on": 0, "other_shifts_within_0.1_eV_of_zero_in_one_or_more": 1, "their_mean_span": "0.06 eV, or 6% of the shifts' mean size"}, "clean_face's_top_atoms'_binding_energies_in_r²SCAN_eV": ["O bonded to H and Si, 0.3 Å deep: 538.52", "O bonded to 2 Si, 1.3 Å deep: 538.13", "O bonded to 2 Si, 1.9 Å deep: 538.04", "O bonded to 2 Si, 2.9 Å deep: 537.98"], "structure": {"about": "In Å, with z along the outward normal. The atoms with lines are numbered, and the rest of the species and the slab's nearest atoms follow.", "cell_ang": [[12.857, 0.0, 0.0], [-2.052, 12.692, 0.0], [0.0, 0.0, 26.0]], "atoms": ["Hf1 0.00 0.00 0.00", "Sn2 0.44 -2.52 2.43", "O3 0.55 -1.98 0.36", "O4 -0.32 -0.51 2.01", "N5 -0.63 -4.19 2.00", "C6 3.40 -2.24 1.65", "O7 -0.37 1.90 0.49", "O8 1.72 0.23 -0.94", "H 1.10 -2.53 -0.23", "H 0.03 2.51 1.12", "H -0.67 0.03 2.72", "C 3.00 -3.15 3.83", "N 2.45 -2.37 2.73", "H 3.86 -2.63 4.26", "H 3.35 -4.14 3.50", "H 2.26 -3.30 4.61", "H 3.00 -1.61 0.85", "H 3.71 -3.20 1.22", "H 4.31 -1.75 2.02", "C -1.54 -2.56 4.73", "N -0.16 -2.31 4.38", "C 0.40 -1.21 5.14", "H -1.96 -3.34 4.10", "H -1.61 -2.89 5.78", "H -2.17 -1.66 4.64", "H -0.19 -0.28 5.05", "H 1.42 -0.99 4.81", "H 0.43 -1.45 6.21", "C -0.44 -5.33 2.86", "C -0.99 -4.57 0.65", "H -0.14 -5.02 3.87", "H 0.33 -6.03 2.48", "H -1.37 -5.90 2.96", "H -1.21 -3.69 0.04", "H -1.89 -5.19 0.67", "H -0.20 -5.15 0.13", "Si 2.04 0.90 -2.37", "H -1.45 2.84 -0.44", "O 2.16 -3.45 -1.25", "O -1.46 -0.26 -1.27", "H 3.08 -3.30 -0.98", "O 0.71 1.75 -2.78", "O 2.27 -0.24 -3.51", "O 3.31 1.89 -2.29", "O -2.09 3.39 -0.94", "O -2.14 -4.55 -2.33", "O -3.75 -6.30 -1.02", "O 5.38 -3.11 -1.01", "H -3.38 -7.18 -0.88", "H 5.75 -3.99 -0.88", "Si 1.94 -4.00 -2.78", "O 0.39 -4.39 -2.99", "Si -1.08 -3.78 -3.28", "O -0.95 -2.21 -2.93", "Si -1.77 -0.83 -2.75", "Si -3.41 -5.56 -2.43"]}, "run_times": ["the ground state of a slab in VASP, in PBEsol and then r²SCAN and then HSE06, with its answer to a field (145 atoms): 1,689 s on 16 vCPUs (Intel Xeon).", "a core hole of a slab in VASP, in PBEsol and then r²SCAN and then HSE06, 8 runs (145 atoms): 993 to 1,598 s each on 16 vCPUs (AMD EPYC, Intel Xeon)."]}